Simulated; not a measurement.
{"title": "On amorphous AlOF, CCl₄ hands one Cl to one Al atom, and leaves with one of the surface's halogen atoms", "sort": "barrier of a ligand exchange", "process": "A model of a step in thermal atomic layer etching. Materials and reagents are varied systematically, so this pair needn't be a known or workable etch.", "equation": "F* + CCl₄ → Cl* + CFCl₃", "notation": "A star marks what is bound to the surface. Each gas is the one written molecule, though some would condense or form dimers, as those of Al and Ga do strongly.", "surface": "amorphous AlOF. The reacting atom is one of the top Al atoms, chosen for its bonds to F. It starts with 4 F and 2 O as neighbours, of which 1 F is terminal. Only paths that hand the ligand to that atom were searched. A deeper search found a form 0.21 eV lower in r²SCAN+rVV10, from which no path was sought.", "series": [{"series": "On fluorides and fluorinated surfaces, CCl₄ hands one Cl to a metal atom, and leaves with one of the surface's halogen atoms", "what_changes": "the surface", "here": "amorphous AlOF"}, {"series": "On amorphous AlOF, a reagent hands one Cl to one Al atom, and leaves with one of the surface's halogen atoms", "what_changes": "the reagent", "here": "CCl₄"}, {"series": "On amorphous AlOF, MCl₄ hands one Cl to one Al atom, and leaves with one of the surface's halogen atoms", "what_changes": "the central atom M", "here": "C"}], "method": {"slab": "The slab is the lowest of 16 melts that were quenched within about 25 ps by the learned potential PET-MAD with D3(BJ). Both its sides were relaxed in r²SCAN+rVV10 before its lowest atoms were held. For this record DFT relaxed all but the 50 held atoms of the slab's 108 (Al₃₆O₃₆F₃₆), in a periodic cell of 11.80 by 11.80 Å at 90° (1.39 nm²) that is 27.5 Å high.", "dft": "Plane-wave PAW DFT, with a cutoff of 570 eV (around which the plane waves fade out), the Γ point alone, Gaussian smearing of 0.02 eV and a dipole correction. Each gas is one molecule in a box, at the same cutoff. Structures were converged on r²SCAN+rVV10's own forces, to 0.03 eV/Å unless a doubt says otherwise, by our optimiser, in which a learned potential only chooses the next point. Each energy is then a single point with a search for lower electronic states, magnetic ones included. The values in HSE06-D3(BJ), rev-vdW-DF2 and RPBE are such single points on r²SCAN+rVV10's structures, and not those methods' own minima or saddles. RPBE has no dispersion term, so can put a state that dispersion binds, as it does a large adsorbed molecule, far too high.", "search": "Paths were searched with the potential PET-MAD (PET-MAD-S 1.6, learned from r²SCAN without spin), with D3(BJ) added. From 60 choices of reacting atoms it relaxed 190 poses with the bonds half made, tried to climb from 21 of them to saddles, and drove the bonds from 20 other starts, and found 12 paths, repeats included. The choices were of these sorts: C goes to a terminal F of the same Al atom; C goes to a bridging F of the same Al atom; C goes to a terminal F that isn't bonded to that Al atom; C goes to a bridging F that isn't bonded to that Al atom. 6 of the lowest paths were then tried in DFT. The record gives one that runs downhill from the gas if there is one, and otherwise the lowest, preferring those without side reactions. Each saddle has a negative curvature in DFT, and was followed down on both sides. A lower path, or another reaction altogether, may exist. Any barrier between the gas and the path's start wasn't searched for in DFT. Where a path's products lie above its saddle, it was ranked mostly by their energy in the potential. The potential also searched for deeper bound states, from about 30 starts in which the ligand had already passed. By the potential, none was deep enough for its rise to the products to exceed the path's largest.", "zero_point_terms": "They are harmonic, from the vibrations of 14 atoms at and around the reacting bonds, with all the others held.", "warnings": "The optimiser's points go through the program's interface for dynamics, which can warn of a trajectory's energy whenever the search jumps to an unrelated structure. A real change of electronic state at a given structure shows against its single point, and is then listed as a doubt."}, "known_errors": ["This sort missed our check against the temperatures at which chlorosilanes begin to exchange Cl for F on fluoride powders, which tests only an order. Over 14 cases, the path's highest point over the free reagent in r²SCAN+rVV10 put 16 of 22 like pairs (73%) in the measured order, where the mark was 75% and chance gives 50%. No other reagent or sort of surface was tested. Si(CH₃)₄, which doesn't react, lay above SiCl₄ on 5 of the 5 fluorides that have both values, where the mark was 5 of 6. No single step's measured barrier was found.", "A search with twice the effort and another seed led DFT to a highest saddle or a product over 0.1 eV lower in 8 of 28 repeated cases (by up to 1.19 eV), and to another sort of outcome in 3. On bare oxides alone, it found a lower one in 4 of 7. A finer k-mesh changed 14 cases' energies by 0.003 eV on average (0.4% of their mean size), and by at most 0.01.", "Molecules and crystals passed our check of the changes between like cases, against measured or tabulated enthalpies, which include the vibrations that these energies lack. r²SCAN+rVV10's mean errors, with their shares of the enthalpies' mean size, were 0.17 eV (5%) for 19 sublimations of halides, 0.10 eV (9%) for 13 gaseous dimers and adducts, 0.31 eV (33%) for 9 gas reactions that each exchange two to four F for Cl (half of it from InF₃ alone) and 0.33 eV (35%) for 4 reactions that form gaseous acetylacetonates. In the first two groups its values mostly lie above the enthalpies. On r²SCAN+rVV10's structures the four shares were 4, 8, 50 and 52% in HSE06-D3(BJ); 11, 10, 39 and 46% in rev-vdW-DF2; 43, 42, 41 and 53% in RPBE; 4, 5, 35 and 24% in ωB97M-V.", "Energies are electronic ones, extrapolated to no smearing, with no zero-point, thermal or entropy terms and no spin–orbit coupling. They hold for this slab and coverage, and the slab's size wasn't varied for this case."], "doubts": ["An amorphous surface has many unlike sites, and this is one site of one small model.", "Some of these results are doubtful; see the notes after them."], "reacting_bonds": {"site_and_mechanism": "C goes to a terminal F that isn't bonded to that Al atom", "bonds_to_form": ["Cl113–Al1", "C109–F56"], "bonds_to_break": ["C109–Cl113"]}, "outcome": "Two saddles were found on the path. The path goes by way of an ion pair: in intermediate 1, CCl₃ is held as a cation, with a Bader charge of +0.9.", "values": [{"quantity": "barrier", "definition": "The energy of saddle 1 less that of the adsorbed complex. It's the path's largest rise from a minimum to a later saddle. The path itself starts 0.92 eV above the latter, and no barrier between those two was calculated. Each method takes its own largest such value, among the sound states that it calculated, so in HSE06-D3(BJ), rev-vdW-DF2 and RPBE it's from the adsorbed complex to saddle 2.", "eV": {"r²SCAN+rVV10": 1.11, "HSE06-D3(BJ)": 1.36, "rev-vdW-DF2": 1.17, "RPBE": 1.41}, "agreement": "The slab's 3 methods with dispersion span 0.25 eV, or 23% of r²SCAN+rVV10's value.", "zero_point_term_to_add_eV": {"r²SCAN+rVV10": -0.01}}, {"quantity": "saddle's energy from the gas", "definition": "The energy of saddle 1 less that of the reactants apart. It's negative where the saddle lies below the gas's level. Each method takes its own largest such value, among the sound states that it calculated, so in HSE06-D3(BJ), rev-vdW-DF2 and RPBE it's from the reactants apart to saddle 2.", "eV": {"r²SCAN+rVV10": 0.55, "HSE06-D3(BJ)": 0.79, "rev-vdW-DF2": 0.73, "RPBE": 1.73}, "agreement": "The slab's 3 methods with dispersion agree on the sign, and span 0.24 eV, or 44% of r²SCAN+rVV10's value. RPBE, without dispersion, has the same sign as r²SCAN+rVV10.", "zero_point_term_to_add_eV": {"r²SCAN+rVV10": 0.01}}, {"quantity": "reverse barrier", "definition": "The energy of saddle 1 less that of intermediate 2. It's the largest such rise on the way back from the path's end. Each method takes its own largest such value, among the sound states that it calculated, so in HSE06-D3(BJ) it's from the path's end to saddle 2.", "eV": {"r²SCAN+rVV10": 0.12, "HSE06-D3(BJ)": 0.15, "rev-vdW-DF2": 0.04, "RPBE": 0.05}, "agreement": "The slab's 3 methods with dispersion span 0.11 eV, or 92% of r²SCAN+rVV10's value.", "zero_point_term_to_add_eV": {"r²SCAN+rVV10": -0.02}}, {"quantity": "largest rise", "definition": "Each method's own largest rise from one state to a later one, between the reactants and the products, among the states that it calculated. In r²SCAN+rVV10 it's from the adsorbed complex to saddle 1.", "eV": {"r²SCAN+rVV10": 1.11, "HSE06-D3(BJ)": 1.36, "rev-vdW-DF2": 1.17, "RPBE": 1.73}, "agreement": "The slab's 3 methods with dispersion span 0.25 eV, or 23% of r²SCAN+rVV10's value.", "zero_point_term_to_add_eV": {"r²SCAN+rVV10": -0.01}}, {"quantity": "adsorption energy", "definition": "The energy of the adsorbed complex less that of the reactants apart. It's negative where the gas binds, before it reacts. Only places near the reacting sites were searched.", "eV": {"r²SCAN+rVV10": -0.56, "HSE06-D3(BJ)": -0.56, "rev-vdW-DF2": -0.44, "RPBE": 0.31}, "agreement": "The slab's 3 methods with dispersion agree on the sign, and span 0.12 eV, or 21% of r²SCAN+rVV10's value. RPBE, without dispersion, has the opposite sign to r²SCAN+rVV10.", "zero_point_term_to_add_eV": {"r²SCAN+rVV10": 0.02}}, {"quantity": "reaction energy", "definition": "The energy of the products apart less that of the reactants apart. It's negative where the step releases energy. The surface after was relaxed from this path's end, and may not be in its lowest form.", "eV": {"r²SCAN+rVV10": 0.07, "HSE06-D3(BJ)": 0.01, "rev-vdW-DF2": 0.16, "RPBE": 0.21}, "agreement": "The slab's 3 methods with dispersion agree on the sign, and span 0.15 eV. RPBE, without dispersion, has the same sign as r²SCAN+rVV10.", "zero_point_term_to_add_eV": {"r²SCAN+rVV10": 0.01}}, {"quantity": "reaction energy before anything leaves", "definition": "The energy of the path's end less that of the reactants apart.", "eV": {"r²SCAN+rVV10": 0.5, "HSE06-D3(BJ)": 0.64, "rev-vdW-DF2": 0.73, "RPBE": 1.68}, "agreement": "The slab's 3 methods with dispersion agree on the sign, and span 0.23 eV, or 46% of r²SCAN+rVV10's value. RPBE, without dispersion, has the same sign as r²SCAN+rVV10.", "zero_point_term_to_add_eV": {"r²SCAN+rVV10": 0.02}}, {"quantity": "desorption energy of what leaves", "definition": "The energy of the products apart less that of the path's end. It includes the surface's relaxation afterwards, and no barrier to it was searched for.", "eV": {"r²SCAN+rVV10": -0.43, "HSE06-D3(BJ)": -0.63, "rev-vdW-DF2": -0.57, "RPBE": -1.46}, "agreement": "The slab's 3 methods with dispersion agree on the sign, and span 0.20 eV, or 47% of r²SCAN+rVV10's value. RPBE, without dispersion, has the same sign as r²SCAN+rVV10.", "zero_point_term_to_add_eV": {"r²SCAN+rVV10": -0.01}}, {"quantity": "reaction energy once the surface has settled", "definition": "The same equation's energy, with the surface after in the lowest form that a separate search found for the ligand on that atom. It was relaxed by DFT, at a cutoff of 570 eV throughout, and no path to it was calculated. This record's doubts don't cover that form. It counts from the lower form of the starting surface, and not from the path's own. In that form, 1 of the surface's own O has changed site. That state's energy includes this, on which the methods can differ much. Any moves count from a rebuilt surface, 0.21 eV below the prepared one in r²SCAN+rVV10, in which the Al atom has 4 F and 2 O as neighbours. An O and an F have also traded sites about 5 Å from that atom, which gives 0.05 eV of that gain.", "eV": {"r²SCAN+rVV10": 0.02, "rev-vdW-DF2": 0.16, "RPBE": 0.18, "HSE06-D3(BJ)": -0.01, "ωB97M-V": 0.06}, "agreement": "The slab's 4 methods with dispersion lie on both sides of zero, and span 0.17 eV."}], "rate_constants": {"about": "log₁₀ of rates in s⁻¹ over one saddle at one site, by harmonic transition-state theory. Each takes its method's energies, and r²SCAN+rVV10's quantum vibrations of the atoms that the zero-point terms cover, with those under 50 cm⁻¹ raised to that. The spread is that of the methods with dispersion. It isn't the whole error, since tunnelling, other paths, anharmonic motion and the other atoms' entropy are left out. None is given where a barrier is too low for the theory, or from a molecule that the method binds by under 3kT. They haven't been checked against measurements, and aren't rates of growth or etching.", "tables": [{"of": "From the gas over saddle 1. It's for a free site and an ideal gas at 1 Torr, and holds while adsorbed molecules mostly desorb again. None is given where they would mostly fill the site. In rev-vdW-DF2 and RPBE another of the path's rises is larger, so there the step can be slower than this.", "rates": [{"celsius": 150, "log10_per_second": {"r²SCAN+rVV10": -6.0, "HSE06-D3(BJ)": -8.7, "rev-vdW-DF2": -7.0, "RPBE": -18.5}, "spread_in_decades": 2.7}, {"celsius": 250, "log10_per_second": {"r²SCAN+rVV10": -4.5, "HSE06-D3(BJ)": -6.7, "rev-vdW-DF2": -5.4, "RPBE": -14.6}, "spread_in_decades": 2.2}, {"celsius": 350, "log10_per_second": {"r²SCAN+rVV10": -3.5, "HSE06-D3(BJ)": -5.4, "rev-vdW-DF2": -4.2, "RPBE": -12.0}, "spread_in_decades": 1.9}]}, {"of": "From the adsorbed complex over saddle 1. The molecule can desorb instead, so this doesn't rank gases by how readily they react. In rev-vdW-DF2 another of the path's rises is larger, so there the step can be slower than this.", "rates": [{"celsius": 150, "log10_per_second": {"r²SCAN+rVV10": -0.9, "HSE06-D3(BJ)": -3.7, "rev-vdW-DF2": -0.5, "RPBE": null}, "spread_in_decades": 3.2}, {"celsius": 250, "log10_per_second": {"r²SCAN+rVV10": 1.6, "HSE06-D3(BJ)": -0.6, "rev-vdW-DF2": 2.0, "RPBE": null}, "spread_in_decades": 2.6}, {"celsius": 350, "log10_per_second": {"r²SCAN+rVV10": 3.3, "HSE06-D3(BJ)": 1.5, "rev-vdW-DF2": 3.6, "RPBE": null}, "spread_in_decades": 2.1}]}]}, "notes": ["Where two minima follow each other on the path, the saddle between them wasn't located. They can differ in conformation or in bonding."], "states": {"about": "All of these are r²SCAN+rVV10's, unless a key names another method. An atom's number is its place in the cell, and a bonded neighbour is any atom within about 1.3 times the sum of the covalent radii, which at a saddle can be a mere contact. Energies count from the surface before the step, with any arriving gas far away. An imaginary wavenumber is from DFT's curvature along a direction that the optimiser's model gave, so its size is a lower limit. A slab's gap and edges are those of the whole thin slab at its k-points, surface states and underside included, so they aren't the material's own. Where a molecule has no bound empty level, its LUMO is a state of its box. The dipole is the whole cell's, and is positive where its positive end is on top. A bond is called parted once it's over a fifth longer than at first, so its atoms can still be bonded neighbours.", "in_order": [{"state": "the surface before the step", "is": "a minimum", "bonded_neighbours_Å": {"Al1": "F51 1.69, F59 1.93, F38 1.98, F57 2.08, O92 1.82, O83 1.91", "F56": "Al30 1.64"}, "bader_charges_e": {"Al1": 2.63, "F56": -0.87}, "gap_eV": {"r²SCAN+rVV10": 4.65, "HSE06-D3(BJ)": 5.74}, "band_edges_from_the_vacuum_eV": {"r²SCAN+rVV10": {"highest_filled": -7.95, "lowest_empty": -3.31}, "HSE06-D3(BJ)": {"highest_filled": -8.81, "lowest_empty": -3.07}}, "dipole_e_Å": -0.02}, {"state": "the arriving gas", "is": "a molecule of CCl₄", "lengths_Å": {"C109–Cl113": 1.77}, "bonded_neighbours_Å": {"C109": "Cl113 1.77, Cl112 1.77, Cl111 1.77, Cl110 1.77", "Cl113": "C109 1.77"}, "bader_charges_e": {"C109": 0.54, "Cl113": -0.13}, "homo_lumo_gap_eV": {"r²SCAN+rVV10": 5.31, "HSE06-D3(BJ)": 6.55}}, {"state": "the adsorbed complex", "is": "a minimum off the path, the lowest that was found with the gas whole, which may lie at another site", "energy_eV": -0.56, "lengths_Å": {"C109–Cl113": 1.8, "Cl113–Al21": 3.09, "Cl111–Al32": 3.23}, "bonded_neighbours_Å": {"Al21": "O90 1.74, O85 1.76, O102 1.77, F59 1.75", "Al32": "O90 1.76, O98 1.91, F70 1.79, F66 1.80, F52 1.81", "C109": "Cl112 1.75, Cl110 1.76, Cl111 1.79, Cl113 1.80", "Cl111": "C109 1.79", "Cl113": "C109 1.80"}, "bader_charges_e": {"Al21": 2.6, "Al32": 2.62, "C109": 0.53, "Cl111": -0.16, "Cl113": -0.17, "sum over the atoms from the gas": 0.03}, "gap_eV": {"r²SCAN+rVV10": 4.44, "HSE06-D3(BJ)": 5.71}, "dipole_e_Å": 0.24}, {"state": "the path's start", "is": "a minimum", "energy_eV": 0.37, "lengths_Å": {"Cl113–Al1": 3.41, "C109–F56": 5.65, "C109–Cl113": 1.88}, "other_bonds_since_the_reactants": "Al3–Cl113, Al30–F51 and Al31–F57 formed, and Al1–F57 parted"}, {"state": "saddle 1", "is": "a saddle", "energy_eV": 0.55, "lengths_Å": {"Cl113–Al1": 3.05, "C109–F56": 5.57, "C109–Cl113": 2.47}, "angles_deg": {"C109–Cl113–Al1": 114, "Cl113–C109–F56": 63}, "imaginary_wavenumber_per_cm": 53, "bonded_neighbours_Å": {"Al1": "F51 1.76, F38 1.76, F59 1.94, O83 1.79, O92 1.85", "F56": "Al30 1.66", "C109": "Cl112 1.66, Cl111 1.68, Cl110 1.69", "Cl113": "Al3 2.33"}, "bader_charges_e": {"Al1": 2.62, "F56": -0.88, "C109": 0.51, "Cl113": -0.61}, "gap_eV": {"r²SCAN+rVV10": 1.06, "HSE06-D3(BJ)": 2.19}, "dipole_e_Å": 1.09, "other_bonds_since_the_reactants": "Al3–Cl113, Al30–F51 and Al31–F57 formed, and Al1–F57 and Al3–F57 parted"}, {"state": "intermediate 1", "is": "a minimum", "energy_eV": 0.43, "lengths_Å": {"Cl113–Al1": 2.75, "C109–F56": 4.97, "C109–Cl113": 3.2}, "other_bonds_since_the_reactants": "Al3–Cl113, Al30–F51 and Al31–F57 formed, and Al1–F57 and Al3–F57 parted"}, {"state": "intermediate 2", "is": "a minimum", "energy_eV": 0.42, "lengths_Å": {"Cl113–Al1": 2.79, "C109–F56": 2.52, "C109–Cl113": 4.61}, "bonded_neighbours_Å": {"Al1": "F38 1.77, F51 1.79, F59 1.94, O83 1.81, O92 1.84, Cl113 2.79", "F56": "Al30 1.70", "C109": "Cl112 1.64, Cl111 1.65, Cl110 1.66", "Cl113": "Al3 2.26, Al1 2.79"}, "bader_charges_e": {"Al1": 2.62, "F56": -0.86, "C109": 0.51, "Cl113": -0.81}, "gap_eV": {"r²SCAN+rVV10": 0.32, "HSE06-D3(BJ)": 1.41}, "dipole_e_Å": 1.6, "other_bonds_since_the_reactants": "Al3–Cl113, Al30–F51 and Al31–F57 formed, and Al1–F57 and Al3–F57 parted"}, {"state": "saddle 2", "is": "a saddle", "energy_eV": 0.54, "lengths_Å": {"Cl113–Al1": 2.64, "C109–F56": 1.78, "C109–Cl113": 4.74}, "angles_deg": {"C109–Cl113–Al1": 76, "Cl113–C109–F56": 84}, "imaginary_wavenumber_per_cm": 164, "bonded_neighbours_Å": {"Al1": "F38 1.76, F51 1.86, F59 1.94, O83 1.83, O92 1.85, Cl113 2.64", "F56": "C109 1.78, Al30 1.82", "C109": "Cl112 1.68, Cl111 1.69, Cl110 1.70, F56 1.78", "Cl113": "Al3 2.26, Al1 2.64"}, "bader_charges_e": {"Al1": 2.62, "F56": -0.7, "C109": 0.63, "Cl113": -0.82}, "gap_eV": {"r²SCAN+rVV10": 1.83, "HSE06-D3(BJ)": 3.05}, "dipole_e_Å": 1.32, "other_bonds_since_the_reactants": "Al3–Cl113, Al30–F51 and Al31–F57 formed, and Al1–F57 and Al3–F57 parted"}, {"state": "the path's end", "is": "a minimum", "energy_eV": 0.5, "lengths_Å": {"Cl113–Al1": 2.57, "C109–F56": 1.5, "C109–Cl113": 4.81}, "bonded_neighbours_Å": {"Al1": "F38 1.75, F51 1.93, F59 1.93, O83 1.83, O92 1.85, Cl113 2.57", "F56": "C109 1.50, Al30 1.98", "C109": "F56 1.50, Cl112 1.72, Cl111 1.73, Cl110 1.74", "Cl113": "Al3 2.26, Al1 2.57"}, "bader_charges_e": {"Al1": 2.62, "F56": -0.66, "C109": 0.81, "Cl113": -0.82}, "gap_eV": {"r²SCAN+rVV10": 3.86, "HSE06-D3(BJ)": 5.26}, "dipole_e_Å": 1.04, "other_bonds_since_the_reactants": "Al3–Cl113, Al30–F51 and Al31–F57 formed, and Al1–F57, Al3–F57 and Al30–F56 parted"}, {"state": "the surface after the step", "is": "a minimum", "lengths_Å": {"Cl113–Al1": 2.6}, "bonded_neighbours_Å": {"Al1": "F38 1.71, F57 1.93, F59 1.95, O92 1.83, O83 1.86, Cl113 2.60", "Cl113": "Al3 2.19, Al1 2.60"}, "bader_charges_e": {"Al1": 2.62, "Cl113": -0.82}, "gap_eV": {"r²SCAN+rVV10": 4.67, "HSE06-D3(BJ)": 5.76}, "band_edges_from_the_vacuum_eV": {"r²SCAN+rVV10": {"highest_filled": -8.01, "lowest_empty": -3.34}, "HSE06-D3(BJ)": {"highest_filled": -8.86, "lowest_empty": -3.1}}, "dipole_e_Å": -0.07, "other_bonds_since_the_reactants": "Al3–Cl113, Al30–F38, Al30–F51 and Al31–F57 formed, and Al1–F51, Al3–F57 and Al31–F38 parted"}, {"state": "the leaving gas", "is": "a molecule of CCl₃F", "lengths_Å": {"C109–F56": 1.34}, "bonded_neighbours_Å": {"F56": "C109 1.34", "C109": "F56 1.34, Cl112 1.77, Cl111 1.77, Cl110 1.77"}, "bader_charges_e": {"F56": -0.65, "C109": 1.07}, "homo_lumo_gap_eV": {"r²SCAN+rVV10": 5.68, "HSE06-D3(BJ)": 6.89}}]}, "structures": {"about": "Positions in Å of the reacting groups and the atoms that hold them, with the vacuum along +z. The minima and saddles are r²SCAN+rVV10's. The slab is periodic in its plane, so two bonded atoms may be printed a cell apart.", "the path's start": "Al1 8.32 4.14 13.09; Al3 8.54 7.26 13.64; Al30 7.55 0.65 14.21; F38 10.09 4.32 13.33; F51 8.41 2.58 13.84; F56 7.62 1.14 15.79; F59 6.69 4.68 13.97; O83 7.44 3.65 11.62; O92 8.35 5.86 12.41; C109 10.15 6.08 16.86; Cl110 9.73 5.79 18.54; Cl111 11.19 4.80 16.26; Cl112 10.86 7.65 16.65; Cl113 8.52 6.00 15.94", "saddle 1": "Al1 8.30 4.18 13.12; Al3 8.33 7.29 13.67; Al30 7.57 0.71 14.23; F38 10.06 4.22 13.14; F51 8.36 2.61 13.91; F56 7.66 1.13 15.83; F59 6.61 4.69 13.93; O83 7.45 3.67 11.63; O92 8.32 5.89 12.43; C109 10.80 5.65 16.73; Cl110 10.08 5.45 18.25; Cl111 11.32 4.24 15.97; Cl112 11.63 7.05 16.43; Cl113 8.65 5.97 15.57", "saddle 2": "Al1 8.28 4.23 13.21; Al3 8.32 7.23 13.70; Al30 7.64 0.70 14.09; F38 10.04 4.17 13.13; F51 8.31 2.54 13.99; F56 7.98 0.90 15.87; F59 6.50 4.63 13.87; O83 7.47 3.66 11.68; O92 8.29 5.89 12.40; C109 9.34 1.33 16.94; Cl110 8.73 0.60 18.35; Cl111 10.69 0.59 16.24; Cl112 9.28 3.01 16.87; Cl113 8.59 5.73 15.36", "the path's end": "Al1 8.27 4.23 13.24; Al3 8.31 7.23 13.70; Al30 7.65 0.70 14.03; F38 10.01 4.14 13.12; F51 8.29 2.48 14.04; F56 8.05 0.82 15.97; F59 6.48 4.62 13.87; O83 7.47 3.65 11.69; O92 8.28 5.89 12.39; C109 9.15 1.19 16.92; Cl110 8.70 0.35 18.37; Cl111 10.64 0.62 16.25; Cl112 9.07 2.90 17.06; Cl113 8.58 5.69 15.33"}, "notes_on_the_results": {"doubts": ["The path's start lies 0.92 eV above the adsorbed complex. No path up to it was converged, so a higher saddle may lie there.", "What leaves is still bonded at the path's end (Al30–F56), yet its leaving costs little or nothing. The surface's rearrangement afterwards probably hides that cost, so the desorption energy and the largest rise may be far too low.", "At the path's start F57 has already moved 2.1 Å, and bonded to a new metal atom. That move's saddle wasn't sought, and may be the higher one."]}, "run_times": ["search for a molecule's low forms with the learned potential OrbMol-v2, 2 runs (5 atoms): 11 to 14 s each on 8 vCPUs (AMD EPYC, Intel Xeon).", "search for the step's paths with the learned potential PET-MAD and D3(BJ) (113 atoms): 4,807 s on 16 vCPUs (Intel Xeon).", "r²SCAN+rVV10 relaxation, with the learned potential PET-MAD choosing the steps, 18 runs (108 to 113 atoms): 36 to 246 s each on 16 vCPUs (AMD EPYC, Intel Xeon, Intel Xeon 6975P-C).", "r²SCAN+rVV10 single point, with a search for lower electronic states, 24 runs (108 to 113 atoms): 51 to 262 s each on 16 vCPUs (AMD EPYC, AMD EPYC 9755, Intel Xeon, Intel Xeon 6975P-C).", "r²SCAN+rVV10 relaxation of a molecule in the DFT code, with the learned potential PET-MAD choosing the steps, 3 runs (5 atoms): 18 to 30 s each on 8 vCPUs (AMD EPYC, Intel Xeon).", "r²SCAN+rVV10 single point of a molecule in the DFT code, with a search for lower electronic states, 5 runs (5 atoms): 24 to 69 s each on 8 vCPUs (AMD EPYC, Intel Xeon).", "r²SCAN+rVV10 search for saddles and their ends in the DFT code, with the learned potential PET-MAD choosing the steps (113 atoms): 2,852 s on 16 vCPUs (Intel Xeon).", "rev-vdW-DF2 single point of a molecule in the DFT code, with a search for lower electronic states, 4 runs (5 atoms): 21 to 35 s each on 8 vCPUs (AMD EPYC, Intel Xeon).", "RPBE single point of a molecule in the DFT code, with a search for lower electronic states, 4 runs (5 atoms): 8 to 15 s each on 8 vCPUs (AMD EPYC, Intel Xeon).", "HSE06-D3(BJ) single point of a molecule in the DFT code, with a search for lower electronic states, 4 runs (5 atoms): 18 to 33 s each on 8 vCPUs (AMD EPYC, Intel Xeon).", "rev-vdW-DF2 single point, with a search for lower electronic states, 4 runs (108 to 113 atoms): 35 to 81 s each on 16 vCPUs (AMD EPYC, AMD EPYC 9755, Intel Xeon).", "RPBE single point, with a search for lower electronic states, 4 runs (108 to 113 atoms): 22 to 117 s each on 16 vCPUs (AMD EPYC, AMD EPYC 9755, Intel Xeon).", "HSE06-D3(BJ) single point, with a search for lower electronic states (108 atoms): 13 s on one H200.", "rev-vdW-DF2 single points on 5 structures in the DFT code, with a search for lower electronic states (113 atoms): 236 s on 16 vCPUs (Intel Xeon).", "RPBE single points on 5 structures in the DFT code, with a search for lower electronic states (113 atoms): 283 s on 16 vCPUs (Intel Xeon).", "HSE06-D3(BJ) single points on 5 structures in the DFT code, with a search for lower electronic states (113 atoms): 64 s on one H100.", "r²SCAN+rVV10 force constants by finite differences in the DFT code, 7 runs (108 to 113 atoms): 602 to 1,456 s each on 16 vCPUs (AMD EPYC, Intel Xeon).", "r²SCAN+rVV10 force constants by finite differences in the DFT code, 2 runs (5 atoms): 84 to 147 s each on 8 vCPUs (AMD EPYC, Intel Xeon).", "HSE06-D3(BJ) single point, with a search for lower electronic states, 2 runs (108 to 113 atoms): 13 to 18 s each on one H100.", "search for bound states with the learned potential PET-MAD and D3(BJ) (113 atoms): 364 s on 16 vCPUs (Intel Xeon).", "search for low forms with the learned potential PET-MAD and D3(BJ), 5 runs (104 to 108 atoms): 659 to 4,035 s each on 16 vCPUs (AMD EPYC, Intel Xeon).", "search for low forms with the learned potential PET-MAD and D3(BJ) (108 atoms): 3,454 s on 32 vCPUs (AMD EPYC).", "ωB97M-V single point, with a search for lower electronic states (108 atoms): 32 s on one H100.", "HSE06-D3(BJ) single point, with a search for lower electronic states (108 atoms): 182 s on 16 vCPUs (AMD EPYC).", "ωB97M-V single point, with a search for lower electronic states (108 atoms): 413 s on 16 vCPUs (AMD EPYC).", "r²SCAN+rVV10 relaxation of a molecule in the DFT code, with the learned potential OrbMol-v2 choosing the steps, 2 runs (5 atoms): 18 to 26 s each on 16 vCPUs (AMD EPYC).", "ωB97M-V single point of a molecule in the DFT code, with a search for lower electronic states, 2 runs (5 atoms): 104 to 234 s each on 8 vCPUs (AMD EPYC, Intel Xeon)."]}